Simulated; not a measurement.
{"formula": "BaO2", "space_group": "Cmce", "property": "relaxed structure and formation energy", "method": {"name": "r²SCAN", "program": "dft", "known_error": "On oxides and halides in our tests, it missed measured formation enthalpies by 0.07 eV per atom and volumes by 1% on average. Its competing phases and elements may have used any of our builds. Put on one zero, their energies agreed within 0.13 meV per atom in nine of ten, but about one magnetic run in fifty ended in another state."}, "notes": ["A learned potential took the relaxation's first steps, and DFT finished it. No distortion of lower symmetry was looked for, except any that an order of spins or orbitals brings, so the crystal may be unstable against one.", "The hull is built from a list of measured and predicted phases of these elements, in the same method. Most of those were relaxed by a learned potential and then loosely by DFT, which in a few left the potential's cell as it was.", "A label such as Ba1 counts that element's sites, in the structure's order.", "The formation energy is relative to bcc Ba and O₂ molecules.", "The gap in r²SCAN is typically 20 to 30% too narrow, by our tests."], "values": {"formation_energy_eV_per_atom": -2.014, "energy_above_hull_meV_per_atom": 73, "cohesive_energy_eV_per_atom": 4.59, "band_gap_eV": 3.15, "gap_is_direct": false, "least_direct_gap_eV": 3.18, "density_g_per_cm3": 5.31, "volume_Å3_per_atom": 17.64, "magnetic_order": "none", "dimensions_of_bonding": 3, "is_polar": false, "nearest_neighbours_Å": {"O–O": 1.48, "Ba–O": 2.6}, "neighbours": {"Ba1": "8 O at 2.60 to 2.85 Å", "Ba2": "8 O (2 at 2.72 and 6 at 2.74 Å) [2 more O at 3.17 Å]", "O1": "1 O at 1.48 Å and 4 Ba at 2.68 to 2.85 Å", "O2": "1 O at 1.48 Å and 4 Ba (1 at 2.60, 2 at 2.74 and 1 at 2.77 Å)"}, "shortest_distances_of_other_pairs_Å": {"Ba–Ba": 3.71}, "lowest_mixture_of_other_formulas": [{"formula": "Ba(O2)2", "space_group": "P2_1/c", "share_of_atoms": 0.556, "formation_energy_eV_per_atom": -1.176, "structure_is_from": "the Materials Project"}, {"formula": "BaO", "space_group": "Fm-3m", "share_of_atoms": 0.444, "formation_energy_eV_per_atom": -2.759, "structure_is_from": "the Materials Project"}], "energy_above_that_mixture_meV_per_atom": -134}, "measured": ["Measured on BaO2 (tetragonal, I4/mmm): density 5.43 g/cm³.", "Measured on BaO2 (I4/mmm): formation enthalpy -152.5 kcal/mol, or -2.204 eV/atom (298 K).", "Measured on BaO2 (tetragonal, I4/mmm): formation enthalpy -630 kJ/mol (298 K).", "Measured on BaO2 (I4/mmm): formation enthalpy -629.7 kJ/mol (298 K).", "Measured on BaO2 (I4/mmm): volume 16.52 Å³/atom (diffraction)."], "structure": {"cell": {"a": 13.581, "b": 8.14, "c": 7.658}, "sites": [["Ba", "8d", 0.2299, 0, 0], ["Ba", "8f", 0, 0.1848, 0.3581], ["O", "16g", 0.1157, 0.0821, 0.7002], ["O", "16g", 0.1392, 0.239, 0.6113]], "relaxed_in": "r²SCAN", "before_relaxation": {"source": "a calculated one from the Alexandria database", "space_group": "Cmce", "cell": {"a": 13.737, "b": 8.19, "c": 7.975}, "sites": [["Ba", "8d", 0.2304, 0, 0], ["Ba", "8f", 0, 0.1833, 0.3435], ["O", "16g", 0.1201, 0.0818, 0.706], ["O", "16g", 0.1344, 0.2326, 0.6003]]}}, "notes_on_the_results": {"notes": ["Through its 8 O, each Ba shares edges with 12 Ba.", "The crystal lies 73 meV per atom above another structure of this formula, a measured one (COD 9013413) in space group I4/mmm. That structure has a formation energy of −2.087 eV per atom and 16.6 Å³ per atom, and is listed with 3 atoms in its primitive cell. On its own mesh of k-points, that structure's gap is 2.7 eV in r²SCAN.", "No moments survive from a start with parallel spins.", "The band gap is indirect, from Γ to the zone-boundary point k = (1, 0, 0). The least direct gap lies at Γ. Here k is in the reciprocal axes of the conventional cell."]}, "run_times": {"relaxation_and_ground_state": ["The learned potential PET-MAD, first guess at the structure, which DFT may not use (24 atoms): 12 s on 4 vCPUs (AMD EPYC).", "r²SCAN single point, 2 runs (24 atoms): 18 s (3×3×3 k-mesh, spin-polarised) and 23 s (90 k-points) on 4 vCPUs (AMD EPYC).", "r²SCAN relaxation (24 atoms, 3×3×3 k-mesh, 5 steps): 7 s on 16 vCPUs (AMD EPYC).", "r²SCAN single point with band energies, 2 runs (24 atoms, 3×3×3 k-mesh): 9 s (bands at 17 k-points) and 12 s (bands at 51 k-points) on 16 vCPUs (AMD EPYC).", "Together these used 11 vCPU-minutes."]}}